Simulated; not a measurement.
{"material": "amorphous SiO₂/largely crystalline HfO₂ with an oxide layer of 75% Dy and 25% Ce", "family": "dipole layers between amorphous silica and largely crystalline hafnia", "design": {"dopant": "Ce", "codopant": "Dy", "share": 75}, "added_cations_1e14_per_cm2": {"Ce": 1.81, "Dy": 5.44}, "method": "Learned potentials made this structure. NEP89 quenched the two films, and PET-MAD relaxed them, and then, with every mass set to 25 u, melted the middle of the stack at 5000 K, held it at 3200 K for 4.5 ps, cooled it to 1400 K in 9 ps and then to 100 K, and relaxed it. r²SCAN in our DFT code at 500 eV (PAW, Γ point, dipole correction) then relaxed it for up to 12 steps, towards 0.12 eV/Å. Atoms tagged 0 stayed where the potentials put them, and those tagged 2 moved as one body. The undoped stacks' and crystalline oxides' values were calculated beforehand in our DFT code, with the same PAW files. A threshold shift is the vacuum step of a blank, which is the same stack with a layer of HfO₂, less this stack's. The learned potential is poor for open 4f shells, so it melted Y in place of Dy, and only the DFT relaxation tells the two apart. There Dy is trivalent, with its 4f electrons held in the core, so their levels are left out of the gap.", "check_against_measurements": "This method missed its check: for six elements, differences between mean shifts were 0.32 V off, where 0.25 was allowed and predicting no change gives 0.44. That supports a large change's direction, and not its size. The other quantities are unchecked. No measured shift was compared for Ce. Measured with Dy alone, in other stacks: about −0.25 V from a 1 nm cap, of which an unknown share reached the interface (Van Elshocht et al., Journal of Vacuum Science and Technology B 27, 209, 2009).", "limits": "There is no silicon channel, gate metal or fixed charge, and the layer was put at the interface by hand. The potentials have no explicit long-range electrostatics. PET-MAD's energies favour large dipoles more than r²SCAN's do, so it probably exaggerates differences between layers. The slab's free faces can set its gap. The melt's height is fixed by an assumed volume for each oxide, which the added thickness mostly repeats.", "note": "This is one small glass. Its step scatters from glass to glass by 0.6 to 1.2 V, depending on the layer, so only the mean of many is a prediction. A state's shares are as our DFT code divides it among the atoms, and another division would give other shares.", "caution": "Some of these results are doubtful; see the notes after them.", "zero_of_the_shifts": "The blank only adds HfO₂ to HfO₂, which should shift nothing, yet its vacuum step lies 0.26 ± 0.05 V from that of the stack with no layer, for an unknown cause. So the zero of these shifts is unsure by about that much, and those from the blank were mostly more negative than the measured ones.", "threshold_shift_of_all_cells_V": {"mean": -0.515, "standard_error": 0.065, "cells": 123, "mean_from_the_stack_with_no_layer": -0.246}, "r2SCAN": {"vacuum_step_hafnia_less_silica_eV": -1.149, "slab_gap_eV": 1.294, "highest_filled_state_shares": {"Si": 0.01, "O": 0.93, "Hf": 0.0, "Ce": 0.0, "Dy": 0.06}, "lowest_empty_state_shares": {"Si": 0.0, "O": 0.06, "Hf": 0.01, "Ce": 0.93, "Dy": 0.0}, "threshold_shift_V": -0.764, "largest_force_left_eV_per_angstrom": 0.62, "dopants": {"Ce": {"effective_coordination_number": 5.29, "oxygen_bond_angstrom": 2.241, "share_of_its_oxygens_on_Si": 0.23, "share_of_its_oxygens_on_Hf": 0.77}, "Dy": {"effective_coordination_number": 5.51, "oxygen_bond_angstrom": 2.254, "share_of_its_oxygens_on_Si": 0.62, "share_of_its_oxygens_on_Hf": 0.52}}, "Si_O_Si_bridges": 39, "oxygens_on_one_Si": 18, "O_O_bonds": 0}, "structure_from_the_learned_potentials": {"cell_angstrom": [10.5, 10.5, 29.0], "elements": "Si Si O O O O Si Si O Si Si Si O O Si O O O O O Si Si Si O Si Si O O Si Si O Si O O O O O Si Si O O O O O O O O O O O Si O Si O O O Si O O O Si O O O O O O O O Si Si O O O O O O O O Hf Hf O Hf Hf O O Hf O O Hf Hf O O O Hf O O O O O O O Hf O O Hf Hf Hf Hf O O Hf Hf O O O Hf Hf O O O O O O Hf O O Hf Hf O O O O Hf O O Hf O O O Hf O Hf O Ce O O O O O Dy Dy O Dy O Ce O O O O Dy Dy O Dy O", "tags": "010100010111011111010101011000001110111100011011101101011010000110011010122222112222222112211212121211111112222112212221112122121212211111221111111111111111111111111", "positions_angstrom": [[0.085, 1.847, 6.2], [0.995, 8.073, 9.195], [5.733, 1.923, 8.863], [0.225, 5.377, 11.747], [9.48, 2.924, 5.569], [9.494, 8.159, 6.14], [8.336, 3.964, 6.196], [3.937, 8.147, 13.7], [6.788, 7.422, 5.911], [3.126, 3.702, 11.308], [6.864, 1.944, 10.047], [6.762, 10.371, 12.299], [6.843, 3.628, 5.622], [3.804, 8.012, 12.057], [5.162, 7.862, 11.156], [10.389, 8.179, 13.536], [5.87, 6.494, 11.676], [9.471, 1.964, 15.947], [8.656, 5.58, 6.092], [6.138, 9.005, 11.724], [0.212, 9.227, 6.492], [0.105, 3.88, 11.245], [4.4, 2.756, 8.468], [1.572, 3.135, 11.401], [8.275, 7.118, 6.572], [8.873, 7.451, 9.622], [1.25, 8.597, 10.715], [4.267, 8.167, 5.129], [3.259, 9.254, 5.879], [3.869, 7.798, 8.248], [1.657, 8.867, 5.768], [5.261, 3.991, 5.883], [7.502, 2.492, 13.595], [8.219, 6.388, 10.672], [2.613, 7.298, 14.103], [4.216, 2.88, 5.258], [4.241, 1.402, 15.405], [4.926, 0.023, 14.935], [7.464, 6.382, 12.084], [3.689, 3.35, 9.804], [1.594, 2.156, 5.651], [10.28, 0.24, 6.004], [2.362, 7.375, 8.676], [4.784, 7.947, 9.598], [3.811, 9.734, 14.021], [8.092, 7.309, 8.193], [8.339, 1.637, 9.394], [3.917, 2.951, 12.519], [7.085, 3.278, 10.963], [3.715, 9.208, 7.45], [7.91, 3.437, 12.384], [8.956, 8.89, 10.29], [5.203, 6.975, 5.808], [7.589, 4.964, 12.848], [8.313, 3.641, 7.777], [2.798, 0.845, 18.134], [1.731, 0.706, 16.888], [0.012, 2.103, 7.802], [10.386, 6.901, 9.258], [4.516, 6.73, 7.248], [3.172, 1.799, 5.928], [5.078, 5.465, 5.183], [3.427, 1.845, 7.539], [8.379, 9.36, 15.096], [10.074, 3.693, 9.727], [3.462, 0.288, 5.372], [4.916, 3.97, 7.495], [8.308, 0.04, 12.709], [6.348, 0.866, 11.12], [9.313, 2.744, 8.67], [8.98, 7.984, 14.322], [0.502, 9.185, 8.11], [5.481, 1.209, 18.505], [4.25, 4.235, 22.058], [1.774, 2.48, 23.816], [4.583, 5.985, 23.87], [9.833, 2.478, 23.87], [1.774, 5.982, 23.816], [2.378, 4.064, 14.453], [6.98, 4.362, 19.671], [3.14, 9.482, 22.343], [7.023, 9.483, 23.814], [5.728, 7.731, 23.444], [0.476, 4.227, 23.445], [4.25, 0.733, 22.059], [1.723, 7.732, 21.857], [0.476, 7.728, 23.444], [2.077, 9.844, 16.148], [0.467, 5.948, 19.524], [0.479, 0.728, 23.446], [8.391, 9.481, 22.343], [8.278, 4.09, 18.053], [2.924, 5.975, 20.171], [9.503, 0.729, 22.058], [1.582, 0.798, 19.814], [6.973, 7.728, 21.857], [2.73, 2.467, 20.306], [1.774, 9.48, 23.816], [5.761, 9.386, 19.798], [7.024, 5.984, 23.817], [3.377, 5.79, 16.374], [8.361, 0.644, 18.317], [5.373, 2.492, 16.864], [2.972, 7.684, 18.215], [0.389, 9.488, 19.996], [1.592, 7.727, 19.718], [1.486, 4.066, 19.714], [3.139, 5.984, 22.343], [5.726, 0.731, 23.445], [4.582, 9.481, 23.87], [7.021, 2.48, 23.815], [9.506, 9.462, 18.577], [6.801, 7.639, 19.677], [9.834, 5.979, 23.868], [1.723, 4.231, 21.86], [0.331, 8.0, 17.892], [8.39, 2.478, 22.344], [8.39, 5.979, 22.342], [4.58, 2.484, 23.871], [5.342, 9.636, 16.218], [1.743, 2.105, 16.07], [7.906, 7.528, 13.146], [9.5, 4.227, 22.059], [5.538, 4.106, 18.209], [3.14, 2.483, 22.343], [6.973, 0.73, 21.858], [7.74, 2.5, 20.181], [5.725, 4.232, 23.446], [8.177, 1.048, 14.774], [6.97, 4.233, 21.86], [5.634, 5.951, 19.969], [1.723, 0.733, 21.858], [9.501, 7.73, 22.056], [4.18, 5.827, 18.466], [8.226, 9.412, 20.214], [0.213, 2.368, 19.691], [6.922, 0.622, 19.748], [2.845, 4.183, 18.228], [4.252, 7.733, 22.056], [9.833, 9.479, 23.87], [9.444, 2.396, 17.885], [0.889, 0.684, 13.01], [1.898, 4.294, 16.402], [2.893, 9.522, 20.181], [9.609, 5.991, 17.727], [0.354, 3.928, 17.775], [0.361, 0.545, 17.829], [6.879, 1.59, 16.151], [6.139, 0.17, 13.831], [9.491, 3.118, 12.155], [6.696, 7.876, 16.09], [1.922, 7.645, 16.219], [5.18, 7.39, 14.397], [2.354, 1.852, 13.826], [8.133, 7.956, 18.064], [4.282, 4.965, 14.017], [3.148, 5.274, 11.751], [8.708, 6.915, 15.541], [0.662, 5.862, 16.179], [8.177, 5.995, 20.076], [1.571, 6.876, 12.151], [10.228, 9.843, 11.896], [5.252, 3.959, 15.416], [4.256, 9.629, 18.316], [5.581, 7.366, 17.904]]}, "structure_after_r2SCAN": {"cell_angstrom": [10.5, 10.5, 29.0], "elements": "Si Si O O O O Si Si O Si Si Si O O Si O O O O O Si Si Si O Si Si O O Si Si O Si O O O O O Si Si O O O O O O O O O O O Si O Si O O O Si O O O Si O O O O O O O O Si Si O O O O O O O O Hf Hf O Hf Hf O O Hf O O Hf Hf O O O Hf O O O O O O O Hf O O Hf Hf Hf Hf O O Hf Hf O O O Hf Hf O O O O O O Hf O O Hf Hf O O O O Hf O O Hf O O O Hf O Hf O Ce O O O O O Dy Dy O Dy O Ce O O O O Dy Dy O Dy O", "tags": "010100010111011111010101011000001110111100011011101101011010000110011010122222112222222112211212121211111112222112212221112122121212211111221111111111111111111111111", "positions_angstrom": [[0.085, 1.847, 6.2], [0.985, 8.116, 9.192], [5.733, 1.923, 8.863], [0.147, 5.11, 11.87], [9.48, 2.924, 5.569], [9.494, 8.159, 6.14], [8.336, 3.964, 6.196], [3.54, 7.83, 13.44], [6.788, 7.422, 5.911], [3.012, 3.344, 11.279], [6.866, 1.842, 10.013], [6.549, 10.228, 12.257], [6.843, 3.628, 5.622], [3.698, 7.636, 11.808], [5.15, 7.665, 11.067], [10.035, 7.946, 14.224], [5.916, 6.318, 11.479], [8.94, 1.669, 15.898], [8.656, 5.58, 6.092], [5.939, 8.839, 11.784], [0.212, 9.227, 6.492], [-0.019, 3.628, 11.332], [4.4, 2.756, 8.468], [1.433, 2.831, 11.4], [8.275, 7.118, 6.572], [8.869, 7.33, 9.616], [1.165, 8.575, 10.728], [4.267, 8.167, 5.129], [3.259, 9.254, 5.879], [3.869, 7.798, 8.248], [1.657, 8.867, 5.768], [5.261, 3.991, 5.883], [7.232, 2.33, 13.573], [8.304, 6.18, 10.606], [2.128, 7.05, 13.658], [4.216, 2.88, 5.258], [3.688, 1.085, 15.149], [4.454, -0.253, 14.69], [7.47, 6.182, 11.978], [3.583, 3.171, 9.781], [1.594, 2.156, 5.651], [10.28, 0.24, 6.004], [2.362, 7.375, 8.676], [4.85, 7.916, 9.521], [3.438, 9.425, 13.701], [8.092, 7.309, 8.193], [8.337, 1.611, 9.349], [3.717, 2.589, 12.511], [6.981, 3.138, 10.983], [3.715, 9.208, 7.45], [7.784, 3.258, 12.41], [8.841, 8.75, 10.306], [5.203, 6.975, 5.808], [7.6, 4.819, 12.809], [8.313, 3.641, 7.777], [2.121, 0.476, 17.88], [1.076, 0.288, 16.62], [0.012, 2.103, 7.802], [10.44, 6.86, 9.299], [4.516, 6.73, 7.248], [3.172, 1.799, 5.928], [5.078, 5.465, 5.183], [3.427, 1.845, 7.539], [7.751, 9.015, 15.227], [10.029, 3.646, 9.782], [3.462, 0.288, 5.372], [4.916, 3.97, 7.495], [8.041, -0.2, 12.85], [6.36, 0.66, 10.983], [9.313, 2.744, 8.67], [8.489, 7.69, 14.51], [0.502, 9.185, 8.11], [4.752, 0.793, 18.266], [3.473, 3.783, 21.762], [0.996, 2.027, 23.52], [3.805, 5.532, 23.574], [9.055, 2.025, 23.574], [0.996, 5.53, 23.52], [1.806, 3.669, 14.217], [6.214, 3.955, 19.43], [2.362, 9.029, 22.047], [6.245, 9.031, 23.518], [4.95, 7.278, 23.148], [-0.302, 3.774, 23.149], [3.472, 0.28, 21.763], [0.945, 7.28, 21.561], [-0.302, 7.276, 23.148], [1.582, 9.437, 15.924], [-0.287, 5.526, 19.272], [-0.299, 0.275, 23.149], [7.613, 9.028, 22.046], [7.528, 3.732, 17.833], [2.162, 5.519, 19.872], [8.725, 0.277, 21.762], [0.864, 0.332, 19.513], [6.195, 7.276, 21.561], [1.986, 2.034, 20.004], [0.996, 9.028, 23.52], [4.993, 8.963, 19.479], [6.247, 5.531, 23.521], [2.669, 5.372, 16.01], [7.644, 0.172, 18.037], [4.666, 2.114, 16.713], [2.187, 7.222, 17.878], [-0.376, 9.024, 19.717], [0.838, 7.295, 19.387], [0.772, 3.632, 19.42], [2.361, 5.532, 22.047], [4.948, 0.278, 23.149], [3.804, 9.028, 23.573], [6.243, 2.027, 23.518], [8.778, 9.007, 18.276], [6.028, 7.229, 19.43], [9.056, 5.526, 23.571], [0.945, 3.779, 21.564], [-0.418, 7.561, 17.562], [7.612, 2.026, 22.048], [7.612, 5.526, 22.046], [3.802, 2.032, 23.575], [4.803, 9.354, 15.979], [1.12, 1.679, 15.786], [7.892, 7.394, 12.987], [8.723, 3.774, 21.763], [4.76, 3.7, 18.033], [2.362, 2.031, 22.046], [6.195, 0.278, 21.562], [7.062, 2.059, 19.838], [4.947, 3.78, 23.15], [7.65, 0.813, 14.773], [6.192, 3.78, 21.564], [4.855, 5.556, 19.707], [0.945, 0.281, 21.562], [8.723, 7.277, 21.759], [3.422, 5.441, 18.195], [7.465, 8.966, 19.933], [-0.533, 1.903, 19.47], [6.182, 0.16, 19.46], [2.118, 3.79, 17.9], [3.474, 7.28, 21.76], [9.055, 9.026, 23.573], [8.649, 2.012, 17.834], [0.5, 0.348, 12.82], [1.128, 3.854, 16.111], [2.137, 9.072, 19.858], [8.877, 5.547, 17.492], [-0.375, 3.49, 17.582], [-0.293, 0.063, 17.557], [6.3, 1.399, 16.089], [5.718, 0.069, 13.683], [9.348, 2.863, 12.191], [6.04, 7.539, 15.977], [1.095, 7.27, 15.73], [4.685, 7.029, 14.242], [1.947, 1.534, 13.599], [7.395, 7.482, 17.87], [3.729, 4.663, 14.057], [3.101, 4.928, 11.621], [7.971, 6.492, 15.462], [-0.079, 5.4, 15.909], [7.406, 5.563, 19.832], [1.645, 6.478, 11.502], [9.911, 9.24, 12.214], [4.823, 3.681, 15.34], [3.479, 9.166, 17.971], [4.788, 6.997, 17.652]]}, "notes_on_the_results": {"known_limit": "Where our DFT code holds a lanthanide's 4f shell in the core, it uses pslibrary's PAW files with an added f projector. That projector was set by agreement with VASP, so a repeat in VASP isn't wholly independent. "}, "run_times": ["melt and quench of 2 cells with the learned potential PET-MAD, 64 runs (165 atoms): 2,135 to 6,013 s each on 4 vCPUs (AMD EPYC, Intel Xeon).", "r²SCAN relaxation in our DFT code, 128 runs (165 atoms): 300 to 4,334 s each on 16 vCPUs (AMD EPYC, Intel Xeon).", "HSE06 single point in our DFT code, 4 runs (165 atoms): 596 to 1,143 s each on 16 vCPUs (AMD EPYC, Intel Xeon)."]}